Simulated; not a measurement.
{"formula": "CsNa2PuCl6", "space_group": "R3", "property": "relaxed structure and formation energy", "method": {"name": "r²SCAN+U (U = 1 eV on Pu)", "program": "dft", "known_error": "On 18 oxides and halides of Np and Pu in our tests, each left out of the fit of its elements' energies, it missed measured formation enthalpies by 0.04 eV per atom on average, but, partly against estimated enthalpies, it put some halides 0.05 to 0.27 too low."}, "notes": ["A learned potential took the relaxation's first steps, and DFT finished it. No distortion of lower symmetry was looked for, except any that an order of spins or orbitals brings, so the crystal may be unstable against one.", "The values with spin–orbit coupling rest on a further run, with no atom moved and the spins started along c. All the others leave it out.", "The hull is built from a list of measured and predicted phases of these elements, in the same method. Most of those were relaxed by a learned potential and then loosely by DFT, which in a few left the potential's cell as it was.", "The energies of the metals with a U, and of O₂, F₂ and Cl₂, each have a shift that is fitted to measured formation enthalpies.", "The density takes Pu's mass number as 244.", "A label such as Na1 counts that element's sites, in the structure's order.", "The formation energy is relative to bcc Cs, bcc Na, Pu's fitted energy and Cl₂'s fitted energy.", "Our list of phases has no other structure of this formula, so none was compared.", "The moments on plutonium are the spins alone, without the orbital moment, which opposes the spin and is usually as large or larger. The real moments on plutonium, and their order, may be quite different, or they may vanish. With five 5f electrons plutonium's real moment is about 1 μB at most, and with six it is zero, so a larger spin here doesn't mean a larger real moment.", "Plutonium has no stable isotope, so this crystal is radioactive.", "The formation energy isn't corrected for spin–orbit coupling.", "In our tests on NpO₂ and PuO₂, the gap in r²SCAN+U was 0.9 to 1.4 eV too narrow (against the measured gaps in McCleskey et al., J. Appl. Phys. 113, 013515, 2013).", "With spin–orbit coupling a gap in r²SCAN+U is usually too narrow, so it needn't be nearer the real one than the gap without.", "r²SCAN+U can choose the wrong magnetic order, or give one to a crystal that really has none."], "caution": "Some of these results are doubtful; see the notes after them.", "values": {"formation_energy_eV_per_atom": -2.263, "energy_above_hull_meV_per_atom": 38, "band_gap_eV": 2.01, "gap_is_direct": true, "least_direct_gap_eV": 2.01, "density_g_per_cm3": 3.48, "volume_Å3_per_atom": 30.34, "magnetic_order": "ferromagnetic", "kind_of_order_is_decided_in_this_method": false, "net_moment_μB_per_formula_unit": 5.0, "band_gap_with_spin_orbit_eV": 1.86, "dimensions_of_bonding": 3, "is_polar": true, "nearest_neighbours_Å": {"Pu–Cl": 2.74, "Na–Cl": 2.75, "Cs–Cl": 3.37}, "neighbours": {"Cs": "9 Cl (3 at 3.37, 3 at 3.66 and 3 at 4.05 Å) [3 more Cl at 4.57 Å]", "Na1": "6 Cl (3 at 2.75 and 3 at 2.87 Å) [NaCl₆ octahedron, angles 77 to 102°]", "Na2": "6 Cl (3 at 2.80 and 3 at 2.88 Å) [NaCl₆ octahedron, angles 75 to 105°]", "Pu": "6 Cl (3 at 2.74 and 3 at 2.76 Å) [PuCl₆ octahedron, angles 80 to 102°]", "Cl1": "1 Pu at 2.76 Å, 2 Na at 2.80 and 2.87 Å and 1 Cs at 3.66 Å", "Cl2": "1 Pu at 2.74 Å, 2 Na at 2.75 and 2.88 Å and 2 Cs at 3.37 and 4.05 Å"}, "shortest_distances_of_other_pairs_Å": {"Na–Pu": 3.89}, "lowest_mixture_of_other_formulas": [{"formula": "Cs2NaPuCl6", "space_group": "Fm-3m", "share_of_atoms": 0.5, "formation_energy_eV_per_atom": -2.367, "structure_is_by_analogy": true}, {"formula": "NaCl", "space_group": "Fm-3m", "share_of_atoms": 0.3, "formation_energy_eV_per_atom": -2.086, "structure_is_from": "the Materials Project"}, {"formula": "PuCl3", "space_group": "P6_3/m", "share_of_atoms": 0.2, "formation_energy_eV_per_atom": -2.461, "structure_is_from": "the Materials Project"}], "energy_above_that_mixture_meV_per_atom": 38}, "structure": {"cell": {"a": 7.275, "c": 19.855}, "sites": [["Cs", "3a", 0, 0, 0], ["Na", "3a", 0, 0, 0.2155], ["Na", "3a", 0, 0, 0.7334], ["Pu", "3a", 0, 0, 0.5377], ["Cl", "9b", 0.001, 0.3339, 0.4715], ["Cl", "9b", 0.1269, 0.7782, 0.2969]], "relaxed_in": "r²SCAN+U (U = 1 eV on Pu)", "before_relaxation": {"source": "a calculated one from the Alexandria database", "space_group": "R3", "cell": {"a": 7.353, "c": 20.303}, "sites": [["Cs", "3a", 0, 0, 0], ["Na", "3a", 0, 0, 0.2115], ["Na", "3a", 0, 0, 0.7286], ["Pu", "3a", 0, 0, 0.5331], ["Cl", "9b", 0.0006, 0.3255, 0.4659], ["Cl", "9b", 0.1219, 0.7679, 0.2901]]}}, "notes_on_the_results": {"notes": ["Through its 6 Cl, Na1 shares edges with 3 Pu, and corners with 6 Na (Na–Cl–Na 129 to 163°). Through its 6 Cl, Na2 shares a face with 1 Pu, and corners with 6 Na (Na–Cl–Na 129 to 163°) and 3 Pu. Through its 6 Cl, Pu shares a face with 1 Na, edges with 3 Na, and corners with 3 Na. That count leaves out Cs.", "The magnetic order is undecided, since the lowest states are too close to rank with confidence. The spins lie 7.3 Å or more apart and hardly couple, so they would be paramagnetic at all but the lowest temperatures.", "An order of the f orbitals strains the crystal by up to 0.4% and shifts atoms by up to 0.03 Å, which is averaged out in the structure that is given. Before that averaging, Pu has 6 Cl at 2.73 to 2.78 Å.", "Occupations of the f shells' natural orbitals, out of 1 for each spin, with U = 1 eV on Pu: Pu, majority 1.00, 0.99 × 4, 0.07, 0.06 and minority 0.04 × 2, 0.03, 0.02 × 2, 0.01, 0.00. These 5f orbitals are found without spin–orbit coupling, which would mix them, so the real states are combinations of them.", "The electrons with a U may settle in several states, and this is the lowest that a search found in this cell. The orbitals with a U have less symmetry than the starting structure, and the atoms were free to follow.", "The band gap is direct, at the zone-boundary point k = (0, 0.5, 1). Both edges of the gap belong to the majority spin. The valence bands are as high at the zone-boundary point k = (0.5, 0, 0.5), to within 0.01 eV. Here k is in the reciprocal axes of the conventional cell."]}, "run_times": {"relaxation_and_ground_state": ["The learned potential PET-OMat, first guess at the structure, which DFT may not use (10 atoms): 8 s on 4 vCPUs (Intel Xeon).", "r²SCAN+U single point, 10 runs (10 atoms, spin-polarised): from 69 s (50 k-points) to 9.3 min (48 k-points) on 4 vCPUs (Intel Xeon), summing to 27 min.", "r²SCAN+U single point, 8 runs (20 atoms, spin-polarised): from 14 s (24 k-points, light settings) to 68 s (72 k-points) on 16 vCPUs, summing to 5.0 min.", "r²SCAN+U search for the lowest filling of the orbitals, 3 runs (10 atoms, spin-polarised, light settings): from 62 s (12 k-points) to 4.6 min (2×2×2 k-mesh) on 4 vCPUs (Intel Xeon), summing to 8.9 min.", "r²SCAN+U relaxation, 5 runs (10 atoms, spin-polarised): from 2.0 min (48 k-points, 6 steps) to 7.6 min (48 k-points, 10 steps) on 16 vCPUs, summing to 24 min.", "r²SCAN+U single point with band energies, 3 runs (10 atoms, spin-polarised): from 13 s (3×3×3 k-mesh, bands at 19 k-points) to 51 s (144 k-points, bands at 157 k-points) on 16 vCPUs (AMD EPYC), summing to 1.7 min.", "r²SCAN+U+SOC single point with band energies, 2 runs (10 atoms, 3×3×3 k-mesh): 3.5 min (bands at 19 k-points) and 5.0 min (with a search for the band edges over many further k-points) on 16 vCPUs.", "Together these used 13 vCPU-hours."]}}